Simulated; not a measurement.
{"formula": "Hg4ZnTe5", "space_group": "R3m", "property": "electronic permittivity and Born charges", "method": {"name": "HSE06 perturbation theory, with the ions held, on the structure from r²SCAN+rVV10", "program": "dft", "known_error": "In our tests of HSE06 on 19 crystals without moments, the electronic permittivity was typically 2% from the measured one, and at worst 35% too low."}, "notes": ["HSE06, or a U, can also open a gap in a crystal that is really a metal, and an insulator's response then doesn't apply to it.", "The structure's stability wasn't tested in HSE06."], "caution": "Some of these results are doubtful; see the notes after them.", "values": {"electronic_permittivity": null, "refractive_index": null, "principal_refractive_indices": null, "birefringence": null, "reflectance_below_the_gap": null, "electronic_polarisability_Å3_per_formula_unit": null, "electronic_permittivity_tensor": null, "born_charges_e": null}, "structure": {"cell": {"a": 4.548, "c": 55.91}, "sites": [["Hg", "3a", 0, 0, 0], ["Hg", "3a", 0, 0, 0.1967], ["Hg", "3a", 0, 0, 0.4015], ["Hg", "3a", 0, 0, 0.5984], ["Zn", "3a", 0, 0, 0.7998], ["Te", "3a", 0, 0, 0.1462], ["Te", "3a", 0, 0, 0.3513], ["Te", "3a", 0, 0, 0.5482], ["Te", "3a", 0, 0, 0.7527], ["Te", "3a", 0, 0, 0.9497]], "relaxed_in": "r²SCAN+rVV10", "starting_structure": "a calculated one from the Materials Project"}, "ground_state": {"method": "r²SCAN+rVV10", "program": "dft", "energy_above_hull_meV_per_atom": 14, "magnetic_order": "none"}, "notes_on_the_results": {"notes": ["The numbers that follow are only as calculated, and are too unsure to count as results. The response to a field didn't converge with the k-points of our usual mesh, and no finer one was run. In HSE06 the least direct gap is under our limit of 0.3 eV, below which the response to a field may not be converged.", "Electronic permittivity ε∞, with the ions held: 11.79 in the plane of a and b and 10.53 along c, with a mean of 11.37. Well below the gap and above the vibrations, the mean gives a refractive index of 3.372, and the birefringence is 0.189, with the lower index for a field along c.", "Born charges in e, as means over directions, with their range over an element's sites: Hg +3.26 to +3.35, Zn +2.35, Te −3.26 to −2.73.", "The crystal has no gap in r²SCAN+rVV10, and a separate run found one of 0.23 eV in HSE06. Band gap in HSE06, with spin–orbit coupling: none, or under 0.05 eV, against 0.23 eV without it.", "Where the gap without exact exchange is narrow or closed, as it is here, HSE06's electronic permittivity can be far off.", "The remaining notes are on the crystal's structure and ground state.", "The ground state's bands, in r²SCAN+rVV10, touch or overlap only slightly, and that functional can close a real gap."]}, "run_times": {"this_property": ["HSE06 single point (10 atoms, 25 k-points): 29 s on 16 vCPUs (AMD EPYC).", "HSE06 DFPT permittivity and Born charges with their ground state (10 atoms, 25 k-points): 12 min on 32 vCPUs (AMD EPYC).", "Together these used 6.4 vCPU-hours."]}}